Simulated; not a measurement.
{"formula": "Y2RuRhGa", "space_group": "Imm2", "property": "relaxed structure and formation energy", "method": {"name": "r²SCAN", "program": "dft", "known_error": "On alloys and other crystals with few anions or none in our tests, it missed measured formation enthalpies by 0.05 eV per atom and volumes by 1.5% on average. Its competing phases and elements may have used one too. Put on one zero, their energies agreed within 0.13 meV per atom in nine of ten, but about one magnetic run in fifty ended in another state."}, "notes": ["A learned potential took the relaxation's first steps, and DFT finished it. No distortion of lower symmetry was looked for, except any that an order of spins or orbitals brings, so the crystal may be unstable against one.", "The hull is built from a list of measured and predicted phases of these elements, in the same method. Most of those were relaxed by a learned potential and then loosely by DFT, which in a few left the potential's cell as it was.", "In our tests the cohesive energies of 22 transition metals missed by 0.4 eV per atom on average, and a compound carries its elements' errors in proportion.", "The states at the Fermi level are averaged over about 0.1 eV.", "Our list of phases has no other structure of this formula, so none was compared."], "structure": {"cell": {"a": 4.037, "b": 8.389, "c": 5.884}, "sites": [["Y", "4d", 0, 0.298, 0], ["Ru", "2a", 0, 0, 0.2624], ["Rh", "2a", 0, 0, 0.7395], ["Ga", "2b", 0, 0.5, 0.5082]], "relaxed_in": "r²SCAN", "before_relaxation": {"source": "a calculated one from the Open Quantum Materials Database", "space_group": "Imm2", "cell": {"a": 4.094, "b": 8.42, "c": 5.889}, "sites": [["Y", "4d", 0, 0.2979, 0], ["Ru", "2a", 0, 0, 0.2625], ["Rh", "2a", 0, 0, 0.7373], ["Ga", "2b", 0, 0.5, 0.5051]]}}, "values": {"formation_energy_eV_per_atom": -0.716, "energy_above_hull_meV_per_atom": 1, "cohesive_energy_eV_per_atom": 5.28, "band_gap_eV": 0.0, "states_at_fermi_level_per_eV_per_atom": 0.53, "unenhanced_sommerfeld_coefficient_mJ_per_K2_per_mol_of_atoms": 1.25, "density_g_per_cm3": 7.53, "volume_Å3_per_atom": 19.93, "magnetic_order": "none", "dimensions_of_bonding": 3, "is_polar": true, "nearest_neighbours_Å": {"Ru–Ga": 2.51, "Rh–Ga": 2.56, "Y–Rh": 2.93}, "neighbours": {"Y": "3 Rh (1 at 2.93 and 2 at 2.99 Å), 3 Ru (1 at 2.94 and 2 at 2.98 Å), 4 Ga (2 at 3.21, 1 at 3.35 and 1 at 3.44 Å) and 5 Y (1 at 3.39 and 4 at 3.66 Å)", "Ru": "2 Ga at 2.51 Å (107° apart), 2 Rh at 2.81 and 3.08 Å and 6 Y (2 at 2.94 and 4 at 2.98 Å)", "Rh": "2 Ga at 2.56 Å, 2 Ru at 2.81 and 3.08 Å and 6 Y (2 at 2.93 and 4 at 2.99 Å)", "Ga": "2 Ru at 2.51 Å, 2 Rh at 2.56 Å and 8 Y (4 at 3.21, 2 at 3.35 and 2 at 3.44 Å) [distorted icosahedron]"}, "lowest_mixture_of_other_formulas": [{"formula": "Y3Rh2Ga2", "space_group": "Pbcm", "share_of_atoms": 0.7, "formation_energy_eV_per_atom": -0.89, "structure_is_by_analogy": true}, {"formula": "YRu2", "space_group": "P6_3/mmc", "share_of_atoms": 0.3, "formation_energy_eV_per_atom": -0.314, "structure_is_from": "the Materials Project"}], "energy_above_that_mixture_meV_per_atom": 1}, "notes_on_the_results": {"notes": ["The formation energy is relative to hcp Y (ferromagnetic in r²SCAN, unlike the real metal; the moments lower it by about 40 meV per atom), hcp Ru, fcc Rh and α-Ga.", "No lower state came from starting with parallel or opposed spins."]}, "run_times": {"relaxation_and_ground_state": ["The learned potential PET-MAD, first guess at the structure, which DFT may not use (5 atoms): 11 s on 4 vCPUs (Intel Xeon).", "r²SCAN single point, 7 runs: from 10 s (5 atoms, 360 k-points, light settings) to 36 s (10 atoms, 180 k-points, spin-polarised, light settings) on 4 vCPUs (AMD EPYC), summing to 2.2 min.", "r²SCAN single point, 3 runs (10 atoms, 180 k-points, spin-polarised, light settings): 13 to 19 s each on 16 vCPUs (AMD EPYC), summing to 50 s.", "r²SCAN relaxation (5 atoms, 576 k-points, 5 steps): 11 s on 16 vCPUs (AMD EPYC).", "r²SCAN single point with band energies (5 atoms, 576 k-points, bands at 331 k-points): 29 s on 4 vCPUs (AMD EPYC).", "Together these used 28 vCPU-minutes."]}}